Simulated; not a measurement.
{"property": "hyperfine couplings of a paramagnetic defect, as ESR and ENDOR would see them", "host": "α-quartz SiO₂", "formula": "SiO2", "defect": "N on a site of O next to P on a site of Si", "symbol": "N_O–P_Si", "charge": -1, "spin_S": "1/2", "method": "Every coupling is calculated by DFT, and not measured, in the plane-wave PAW program VASP 6.6.1 (a patched build), with the tensors as in Szász, Hornos, Marsman and Gali (Phys. Rev. B 88, 075202). Each is under its method's name: the screened hybrid HSE06; DD-PBE0, an unscreened hybrid with a share of 1/ε∞ = 0.417 of exact exchange (with ε∞ from r²SCAN in our DFT code); the meta-GGA r²SCAN; or the GGA PBEsol. With less exact exchange a trapped carrier tends to spread further. The cell has 144 sites, on r²SCAN's lattice from our DFT code, with the Γ point alone, a cutoff of 400 eV and the PAW files N, O, P_GW and Si_GW. The starting structure and the spin came from an earlier search over sites, shapes and spins, in r²SCAN and HSE06 in our DFT code. HSE06 relaxed it at that spin, aiming at forces under 0.05 eV/Å. Each method was then made self-consistent at that one structure and spin, from HSE06's orbitals. The contact term includes VASP's perturbative term for the core's polarisation at N and O, which VASP finds with a GGA's potential in every method. It leaves out the frozen core's polarisation at P and Si. The calculation is scalar-relativistic, with no spin–orbit coupling, and so has no g shift and no orbital term. It has no vibrations either. Nuclear spins, moments and abundances are from EasySpin's table, after Stone (IAEA INDC(NDS)-0658 and 0650).", "lab_check": "For nuclei other than transition-metal guests' own, the method passed its check against 73 measured couplings of 45 centres: HSE06's median error in a coupling's size was 7%, with 65 within 30%. DD-PBE0's was 7%, r²SCAN's 10% and PBEsol's 19%. HSE06's median error in 16 measured quadrupole couplings' sizes was 8%, and 58 of 71 centres had the point group of their source's model. Signs weren't checked, and many of the measured values were read from abstracts or from others' tables. Another 8 measured centres have no finished calculation.", "known_error": "In tests in HSE06 on a few centres, the largest coupling of the atom with the most spin changed by up to 7% in a cell twice as large (5 centres, in SiC, AlN, Si₃N₄ and HfO₂), by up to 3% with a higher cutoff and finer grids (9 centres), and by under 1% when relaxed further (10). In the first two of those tests, weaker couplings changed by up to 11% and 6%. All of those were at the Γ point. For five more centres in smaller cells of InGaZnO₄, In₂O₃ and ZnO, three of them at a mean-value point, the higher cutoff and finer grids changed none by over 4%. In narrower gaps the spin reaches further, and the errors are larger: for Se⁺ in Si, in PBEsol, 512 sites on a mesh changed the nearest Si's coupling by about 20%, and a weaker one by over a factor of two. Each PAW file was tested on a few small radicals or free ions, against all-electron X2C in PySCF in the same functional, with the coupling's operator by our own code. Each isotope below has VASP's error in a for the worst test with s-like spin, and for the worst with pure p or d spin, whose a comes from polarisation alone, where there was such a test. Those errors are percentages of the all-electron HSE06 value, and a positive one lies on the side away from zero. With p or d spin, much of r²SCAN's and PBEsol's difference from HSE06 in a is this error in the core's treatment, so b and the atoms' spins compare the functionals more fairly. The field gradients weren't tested in that way. Quadrupole couplings of B, Zn, Ga, Ge and In may be somewhat off. Searching 61 defects again, with three times the random moves, found a lower state at 7 of their 183 stable charges (4%).", "definitions": "Couplings are for H = S·A·I, with the state's whole spin S, and include the sign of the isotope's magnetic moment. The isotropic part a is the contact term. The axial part b is half of the dipolar principal value of largest size, so an axial tensor has a + 2b along its axis and a − b across it. At g = 2, 28.0 MHz splits a line by 1 mT. Vzz is the electric field gradient's principal value of largest size, and η is |Vxx − Vyy|/|Vzz|. In the methods other than HSE06, b and Vzz are from the principal values whose axes lie nearest to HSE06's. An atom's spin is the net spin, in electrons, of all the space that is nearer to it than to any other atom, so a vacancy's is shared among its neighbours. The parts by angular momentum are those within its PAW sphere, which misses much of a diffuse orbital and can take in some of a neighbour's. Places are in Å from the defect's middle. They and the axes are in the Cartesian frame of the primitive cell below. A small v is a vacancy.", "notes": ["In the search this charge was never the lowest, at any Fermi level in the gap, so it would be seen only out of equilibrium, as after light or irradiation."], "structure_in_HSE06": {"in_words": "One P lies on a 4-fold site of Si, with 1 N at 1.56 Å and 3 O at 1.65 to 1.79 Å. One N lies on a 2-fold site of O, with 1 P at 1.56 Å and 1 Si at 1.63 Å. Those two atoms are 1.56 Å apart.", "atoms_as_element_x_y_z_spin": ["P -0.73 -0.08 -0.25 0.49", "N 0.73 0.08 0.25 0.05", "Si 1.70 -0.43 1.46 0.01", "O -0.80 -1.33 -1.32 0.02", "O -0.77 1.13 -1.47 0.18", "O -1.59 -1.00 1.01 0.20"]}, "spin_on_all_atoms_by_element": {"HSE06": {"N": 0.05, "O": 0.45, "P": 0.49, "Si": 0.02}, "DD-PBE0": {"N": 0.04, "O": 0.44, "P": 0.5, "Si": 0.01}, "r²SCAN": {"N": 0.04, "O": 0.45, "P": 0.49, "Si": 0.02}, "PBEsol": {"N": 0.05, "O": 0.47, "P": 0.45, "Si": 0.03}}, "isotopes": {"³¹P": {"I": "1/2", "γ/2π_MHz/T": 17.251, "natural_abundance_percent": 100.0, "tests_on_radicals": {"with s-like spin": {"all_electron_a_in_HSE06_MHz": 1159, "VASP's_error_percent": {"HSE06": 2, "r²SCAN": -4, "PBEsol": 3}}, "with pure p spin": {"all_electron_a_in_HSE06_MHz": 131, "VASP's_error_percent": {"HSE06": 14, "r²SCAN": -21, "PBEsol": 31}}, "VASP's_error_in_b_in_HSE06_percent": -1}}, "¹⁴N": {"I": "1", "γ/2π_MHz/T": 3.078, "Q_barn": 0.02044, "natural_abundance_percent": 99.632, "tests_on_radicals": {"with s-like spin": {"all_electron_a_in_HSE06_MHz": 127, "VASP's_error_percent": {"HSE06": 2, "r²SCAN": 13, "PBEsol": 5}}, "with pure p spin": {"all_electron_a_in_HSE06_MHz": 26.2, "VASP's_error_percent": {"HSE06": 6, "r²SCAN": 67, "PBEsol": 22}}, "VASP's_error_in_b_in_HSE06_percent": 3}}, "¹⁷O": {"I": "5/2", "γ/2π_MHz/T": -5.774, "Q_barn": -0.0256, "natural_abundance_percent": 0.038, "tests_on_radicals": {"with s-like spin": {"all_electron_a_in_HSE06_MHz": -275, "VASP's_error_percent": {"HSE06": 3, "r²SCAN": 15, "PBEsol": 6}}, "with pure p spin": {"all_electron_a_in_HSE06_MHz": -58.8, "VASP's_error_percent": {"HSE06": 5, "r²SCAN": 69, "PBEsol": 19}}, "VASP's_error_in_b_in_HSE06_percent": 2}}, "²⁹Si": {"I": "1/2", "γ/2π_MHz/T": -8.465, "natural_abundance_percent": 4.6832, "tests_on_radicals": {"with s-like spin": {"all_electron_a_in_HSE06_MHz": -416, "VASP's_error_percent": {"HSE06": 1, "r²SCAN": -5, "PBEsol": 2}}, "with pure p spin": {"all_electron_a_in_HSE06_MHz": -145, "VASP's_error_percent": {"HSE06": 3, "r²SCAN": -15, "PBEsol": 8}}, "VASP's_error_in_b_in_HSE06_percent": -1}}}, "about_the_shells": "No symmetry was imposed on the runs. The approximate point group has those of the crystal's operations that keep the nearby atoms within 0.07 Å (0.2 Å in a flexible network, if its bonds match), and the main spins and their couplings within 15%, in HSE06 or on a mesh if one was run. Spins and tensors are averaged over it, since the supercell and its k-point often have less symmetry than the defect. Where they split like nuclei by more than that, the group found is too low. A shell is the nuclei of one element that lie about as far from the defect's middle and whose principal values match within about 5% of the largest, by symmetry or by chance. Its values are their mean, and its place, neighbours and axis are those of one of them. Only the defect's own atoms, those with the most spin and the most strongly coupled are given, and none that lies nearly as close to the defect's image in the next cell. The values are for one frozen structure, whose spin can be gathered on fewer atoms than ESR finds. A real centre that hops or tunnels between like distortions shows their average, and one on another of the host's sites may differ.", "approximate_point_group": "C1", "shells": [{"nucleus": "³¹P", "count": 1, "role": "the defect's own and the one with the most spin in HSE06", "place_Å": "-0.73 -0.08 -0.25", "neighbours": "1 N at 1.56 Å and 3 O at 1.65 to 1.79 Å", "spin_on_each_atom": {"HSE06": 0.487, "DD-PBE0": 0.499, "r²SCAN": 0.486, "PBEsol": 0.451}, "spin_in_its_sphere_in_HSE06": {"s": 0.127, "p": 0.173, "d": 0.032}, "isotropic_a_MHz": {"HSE06": 2833, "DD-PBE0": 2919, "r²SCAN": 2811, "PBEsol": 2628}, "axial_b_MHz": {"HSE06": 138, "DD-PBE0": 147, "r²SCAN": 136, "PBEsol": 119}, "principal_values_in_HSE06_MHz": [3109, 2712, 2678], "axis_of_b_in_HSE06": "0.87 -0.46 -0.20"}, {"nucleus": "¹⁴N", "count": 1, "role": "the defect's own", "place_Å": "0.73 0.08 0.25", "from_the_nearest_atom_with_the_most_spin_Å": 1.56, "neighbours": "1 P at 1.56 Å and 1 Si at 1.63 Å", "spin_on_each_atom": {"HSE06": 0.047, "DD-PBE0": 0.045, "r²SCAN": 0.044, "PBEsol": 0.05}, "spin_in_its_sphere_in_HSE06": {"s": 0.004, "p": 0.029}, "isotropic_a_MHz": {"HSE06": 11.1, "DD-PBE0": 10.8, "r²SCAN": 12.3, "PBEsol": 12.1}, "core's_part_of_a_in_HSE06_MHz": -2.16, "axial_b_MHz": {"HSE06": 2.64, "DD-PBE0": 2.6, "r²SCAN": 2.58, "PBEsol": 2.6}, "principal_values_in_HSE06_MHz": [16.4, 8.6, 8.24], "axis_of_b_in_HSE06": "0.84 -0.47 -0.28", "quadrupole_coupling_eQVzz/h_MHz": {"HSE06": 2.27, "DD-PBE0": 2.33, "r²SCAN": 2.2, "PBEsol": 2.1}, "η_in_HSE06": 0.24}, {"nucleus": "¹⁷O", "count": 1, "place_Å": "-1.59 -1.00 1.01", "from_the_nearest_atom_with_the_most_spin_Å": 1.79, "neighbours": "1 Si at 1.60 Å and 1 P at 1.79 Å", "spin_on_each_atom": {"HSE06": 0.196, "DD-PBE0": 0.198, "r²SCAN": 0.194, "PBEsol": 0.19}, "spin_in_its_sphere_in_HSE06": {"s": 0.014, "p": 0.15}, "isotropic_a_MHz": {"HSE06": -118, "DD-PBE0": -125, "r²SCAN": -126, "PBEsol": -110}, "core's_part_of_a_in_HSE06_MHz": 25.5, "axial_b_MHz": {"HSE06": -32.3, "DD-PBE0": -33.1, "r²SCAN": -32.3, "PBEsol": -29.8}, "principal_values_in_HSE06_MHz": [-183, -86.6, -85.1], "axis_of_b_in_HSE06": "0.05 0.80 -0.60", "quadrupole_coupling_eQVzz/h_MHz": {"HSE06": -5.33, "DD-PBE0": -5.44, "r²SCAN": -5.15, "PBEsol": -5.07}, "η_in_HSE06": 0.69}, {"nucleus": "¹⁷O", "count": 1, "place_Å": "-0.77 1.13 -1.47", "from_the_nearest_atom_with_the_most_spin_Å": 1.71, "neighbours": "1 Si at 1.60 Å and 1 P at 1.71 Å", "spin_on_each_atom": {"HSE06": 0.176, "DD-PBE0": 0.177, "r²SCAN": 0.176, "PBEsol": 0.173}, "spin_in_its_sphere_in_HSE06": {"s": 0.013, "p": 0.132}, "isotropic_a_MHz": {"HSE06": -114, "DD-PBE0": -120, "r²SCAN": -122, "PBEsol": -106}, "core's_part_of_a_in_HSE06_MHz": 22.4, "axial_b_MHz": {"HSE06": -28.9, "DD-PBE0": -29.4, "r²SCAN": -29.1, "PBEsol": -27.0}, "principal_values_in_HSE06_MHz": [-172, -85.7, -84.0], "axis_of_b_in_HSE06": "-0.49 -0.39 0.78", "quadrupole_coupling_eQVzz/h_MHz": {"HSE06": -5.6, "DD-PBE0": -5.71, "r²SCAN": -5.39, "PBEsol": -5.34}, "η_in_HSE06": 0.48}, {"nucleus": "¹⁷O", "count": 1, "place_Å": "-0.80 -1.33 -1.32", "from_the_nearest_atom_with_the_most_spin_Å": 1.65, "neighbours": "1 Si at 1.61 Å and 1 P at 1.65 Å", "spin_on_each_atom": {"HSE06": 0.018, "DD-PBE0": 0.016, "r²SCAN": 0.017, "PBEsol": 0.02}, "spin_in_its_sphere_in_HSE06": {"s": 0.005, "p": 0.007}, "isotropic_a_MHz": {"HSE06": -47.0, "DD-PBE0": -42.4, "r²SCAN": -49.7, "PBEsol": -56.7}, "core's_part_of_a_in_HSE06_MHz": 0.22, "axial_b_MHz": {"HSE06": -2.1, "DD-PBE0": -2.07, "r²SCAN": -2.09, "PBEsol": -2.1}, "principal_values_in_HSE06_MHz": [-51.2, -44.9, -44.9], "axis_of_b_in_HSE06": "-0.41 0.77 0.49", "quadrupole_coupling_eQVzz/h_MHz": {"HSE06": -7.44, "DD-PBE0": -7.57, "r²SCAN": -7.25, "PBEsol": -7.1}, "η_in_HSE06": 0.34}, {"nucleus": "²⁹Si", "count": 1, "place_Å": "0.24 -2.39 -1.96", "from_the_nearest_atom_with_the_most_spin_Å": 3.03, "neighbours": "4 O at 1.61 to 1.62 Å", "spin_on_each_atom": {"HSE06": 0.006, "DD-PBE0": 0.005, "r²SCAN": 0.006, "PBEsol": 0.007}, "spin_in_its_sphere_in_HSE06": {"s": 0.003, "p": 0.003}, "isotropic_a_MHz": {"HSE06": -26.3, "DD-PBE0": -22.4, "r²SCAN": -28.1, "PBEsol": -35.3}, "axial_b_MHz": {"HSE06": -1.2, "DD-PBE0": -1.17, "r²SCAN": -1.17, "PBEsol": -1.21}, "principal_values_in_HSE06_MHz": [-28.7, -25.1, -25.0], "axis_of_b_in_HSE06": "-0.58 0.68 0.46"}, {"nucleus": "²⁹Si", "count": 1, "place_Å": "-3.04 -0.57 1.56", "from_the_nearest_atom_with_the_most_spin_Å": 2.98, "neighbours": "4 O at 1.60 to 1.63 Å", "spin_on_each_atom": {"HSE06": 0.002, "DD-PBE0": 0.001, "r²SCAN": 0.002, "PBEsol": 0.005}, "spin_in_its_sphere_in_HSE06": {"s": -0.001, "p": -0.002, "d": 0.001}, "isotropic_a_MHz": {"HSE06": 12.9, "DD-PBE0": 14.6, "r²SCAN": 12.7, "PBEsol": 10.1}, "axial_b_MHz": {"HSE06": 0.53, "DD-PBE0": 0.47, "r²SCAN": 0.52, "PBEsol": 0.61}, "principal_values_in_HSE06_MHz": [13.9, 12.6, 12.1], "axis_of_b_in_HSE06": "0.41 0.68 0.61"}, {"nucleus": "²⁹Si", "count": 1, "place_Å": "-2.04 1.77 -2.21", "from_the_nearest_atom_with_the_most_spin_Å": 2.99, "neighbours": "4 O at 1.60 to 1.62 Å", "spin_on_each_atom": {"HSE06": 0.001, "DD-PBE0": 0.0, "r²SCAN": 0.001, "PBEsol": 0.004}, "spin_in_its_sphere_in_HSE06": {"s": -0.001, "p": -0.001, "d": 0.001}, "isotropic_a_MHz": {"HSE06": 9.72, "DD-PBE0": 11.1, "r²SCAN": 9.91, "PBEsol": 7.6}, "axial_b_MHz": {"HSE06": 0.52, "DD-PBE0": 0.47, "r²SCAN": 0.51, "PBEsol": 0.59}, "principal_values_in_HSE06_MHz": [10.8, 9.55, 8.85], "axis_of_b_in_HSE06": "0.20 0.83 0.53"}], "agreement_between_methods": {"about": "Each is against HSE06. The overlap is 1 − Σ|s − s′|/Σ(|s| + |s′|) over all atoms, and is 1 where their spins are the same. The counts and the mean are over the shells above that have a principal value of 5 MHz or more in HSE06, and the mean is of the changes' sizes, in the principal value whose axis lies nearest to that of HSE06's largest.", "DD-PBE0": {"overlap_of_the_atoms'_spins": 0.98, "shells_with_the_same_sign_of_a": "8 of 8", "same_strongest_shell": true, "mean_change_in_the_largest_principal_value_percent": 8}, "r²SCAN": {"overlap_of_the_atoms'_spins": 0.99, "shells_with_the_same_sign_of_a": "8 of 8", "same_strongest_shell": true, "mean_change_in_the_largest_principal_value_percent": 4}, "PBEsol": {"overlap_of_the_atoms'_spins": 0.95, "shells_with_the_same_sign_of_a": "8 of 8", "same_strongest_shell": true, "mean_change_in_the_largest_principal_value_percent": 14}}, "host_crystal": {"space_group": "P3_221", "primitive_cell_Å": ["4.9192 0.0000 0.0000", "-2.4596 4.2602 0.0000", "0.0000 0.0000 5.4160"], "supercell_matrix": [[-2, 1, 0], [-2, -3, 0], [2, 1, 2]], "nearest_image_Å": 13}, "run_times": ["a rough start in PBEsol or PBEsol+U, an HSE06 relaxation, and the couplings in HSE06 and then in the three other methods, in VASP (144 atoms): 4,895 s on 16 vCPUs (AMD EPYC)."]}